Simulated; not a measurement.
{"formula": "Na2CeU2Se6", "space_group": "C2/m", "property": "a calculation that gave no result", "of": {"calculation": "relaxation and ground state"}, "method": {"name": "r²SCAN+rVV10", "program": "dft"}, "structure": {"left_out_as_possibly_compressed": true, "relaxed_in": null, "starting_structure": "a calculated one from the Alexandria database"}, "notes_on_the_results": {"notes": ["The electrons settled in another state when the bands were calculated."]}, "run_times": {"relaxation_and_ground_state": ["The learned potential PET-OMat, first guess at the structure, which DFT may not use (11 atoms): 10 s on 4 vCPUs (AMD EPYC).", "r²SCAN+rVV10 single point (11 atoms, 40 k-points, spin-polarised): 7.1 min on 4 vCPUs (Intel Xeon).", "r²SCAN+rVV10 single point, 18 runs (spin-polarised): from 53 s (11 atoms, 120 k-points, light settings) to 33 min (22 atoms, 144 k-points) on 16 vCPUs, summing to 2.5 h.", "r²SCAN+rVV10 single point (22 atoms, 144 k-points, spin-polarised): 20 min on 32 vCPUs (Intel Xeon).", "r²SCAN+rVV10 relaxation (11 atoms, 135 k-points, spin-polarised, 7 steps): 10 min on 16 vCPUs (Intel Xeon).", "r²SCAN+rVV10 relaxation, 4 runs (22 atoms, spin-polarised): from 16 min (75 k-points, 5 steps) to 38 min (32 k-points, 5 steps) on 32 vCPUs (Intel Xeon), summing to 2.0 h.", "r²SCAN+rVV10 single point, 6 runs: from 6 s (11 atoms, 5×5×5 k-mesh, light settings) to 2.9 min (22 atoms, 144 k-points, spin-polarised) on 16 vCPUs, summing to 7.4 min.", "r²SCAN+rVV10 single point, with its SCF unconverged, 2 runs (22 atoms, spin-polarised, light settings): 6.7 min (75 k-points) and 7.6 min (60 k-points) on 16 vCPUs (Intel Xeon).", "r²SCAN+rVV10 relaxation, with its SCF unconverged, 3 runs (22 atoms, spin-polarised): from 3.9 min (75 k-points) to 9.4 min (144 k-points) on 16 vCPUs (Intel Xeon), summing to 18 min.", "r²SCAN+rVV10 single point with band energies, 3 runs (22 atoms, 144 k-points, bands at 152 k-points, spin-polarised): 31 to 42 min each on 16 vCPUs (Intel Xeon), summing to 1.8 h.", "r²SCAN+rVV10 single point with band energies, 2 runs (22 atoms, 144 k-points, bands at 152 k-points, spin-polarised): 16 to 19 min each on 32 vCPUs.", "r²SCAN+rVV10 single point with band energies, with its SCF unconverged, 2 runs (22 atoms, 144 k-points, bands at 152 k-points, spin-polarised): 11 to 18 min each on 16 vCPUs (Intel Xeon).", "Together these used 185 vCPU-hours."]}}